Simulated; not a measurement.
{"property": "binding energies and charge levels of a defect pair", "host": "zinc-blende InP", "formula": "InP", "space_group": "F-43m", "defect": "N on a site of P next to Zn on a site of In", "symbol": "N_P–Zn_In", "method": "The defects' values and the gaps are calculated by DFT, and not measured. The main ones are the hybrid HSE06's, with r²SCAN's beside them where those were obtained. The program is the DFT code, a plane-wave PAW code, at 420 eV, with one mean-value k-point in each supercell. In every functional the cell is held at r²SCAN's lattice, and the host's sites and the distances between them are r²SCAN's. At each charge r²SCAN relaxed many starts in the small cell (sites, bonds made or broken, spins and random moves), and the best of those in the main cell. HSE06 then relaxed the best few at the charges that might be stable, with further starts where a carrier might settle on one atom. In the main cell the lowest states' energies add r²SCAN's change from that k-point to a 2×2×2 mesh. Charged cells have Kumagai and Oba's correction (Phys. Rev. B 89, 195205), by our own code, with the static permittivity. Band edges are the perfect crystal's in the same functional, a hybrid's from a coarse mesh plus r²SCAN's change to a fine one, and they aren't shifted to the measured gap. As a check of the size, r²SCAN's lowest structures were relaxed again in the large cell. There is no spin–orbit coupling, dispersion term or vibrational energy. Each run's spin is collinear and fixed. Open shells with no net spin were tried only on dangling bonds in a covalent crystal, or where some moments had turned over by themselves. Holes on separate anions were mostly tried only with parallel spins, so their net spin is undecided.", "known_error": "Against 60 measured levels of pairs, most of them in Si and none a deep one in an oxide, this method's HSE06 missed by 0.09 eV on average and by at most 0.42, so close levels or spins may be in the wrong order, and 14 of the 60 came out metastable or at or beyond a band's edge. Against 18 measured binding energies HSE06 missed by 0.21 eV on average and by at most 0.74, nearly always binding too strongly. Other functionals' values weren't checked against measurements. Levels in wide-gap oxides and nitrides are probably less sure, since they move with the share of exact exchange. The large cell moved about 95% of r²SCAN's levels and bindings by 0.09 eV or less, though it tends to move a layered host's further. Searching 61 defects again, with three times the random moves, found a lower state in HSE06 for 5 of them, by 0.2 to 0.5 eV, and at 7 of 183 stable charges.", "definitions": "The two parts are nearest neighbours of their kinds of site, and an interstitial lies beside its partner or on an atom beside it. A binding energy is the separate parts' energy less the pair's, so it's positive where they attract. At a fixed charge the parts share it in the cheapest way that their counted states allow, which may leave a hole (h⁺) or an electron (e⁻) to the crystal. At a given Fermi level each has its own stable charge, and electrons come and go at that level. A neutral defect is the lowest of its neutral state and its charged ones with their carriers given to the crystal, at the band's edge or self-trapped. Each charge has the lowest sites, shape and spin that were found for it, so a level may join states on unlike sites. Levels are thermodynamic. Stable charges, structures and unlabelled values are HSE06's. A level at or just beyond an edge is of a localised state, and may lie inside the real gap, above all where HSE06's is too narrow. Another functional's values are for the same charges, from its own valence band, and may lie outside its own gap. They're left out where no such state was obtained in it, or its lowest isn't counted. A state isn't counted if a carrier has over 30% of its weight spread on the far half of the atoms, so shallow, hydrogen-like levels are missing, and such a donor or acceptor shows as charged across the gap. Nor is one in which the host breaks down at an extreme charge, by joining its anions with more holes than the parts bring or by further atoms leaving their sites, though most that have a milder charge's shape do count, as do most pairs with v_O at +2. Such states weren't searched in full. A state's energy is its cell's less the perfect cell's, with its electrons exchanged at the valence band's top and no reservoir for its atoms. Its nearest atoms are in Å from its middle. An atom's moment is the spin in its share of the cell, which can be a neighbour's dangling bond's. A small v is a vacancy.", "notes_with_values_in_HSE06_unless_they_name_another_method": [], "band_gap_eV": {"HSE06": 1.35, "r2SCAN": 1.03}, "binding_energies": {"at_fixed_charge": [{"reaction": "N_P(0) + Zn_In(-1) → N_P–Zn_In(-1)", "binding_eV": {"HSE06": -0.07, "r2SCAN": -0.12, "r2SCAN_in_the_large_cell": -0.11}}], "by_fermi_level_in_HSE06": [{"fermi_level": "the valence band's top", "reaction": "N_P(0) + Zn_In(-1) → N_P–Zn_In(-1)", "binding_eV": {"HSE06": -0.07}}, {"fermi_level": "mid-gap", "reaction": "N_P(0) + Zn_In(-1) → N_P–Zn_In(-1)", "binding_eV": {"HSE06": -0.07}}, {"fermi_level": "the conduction band's bottom", "reaction": "N_P(0) + Zn_In(-1) → N_P–Zn_In(-1)", "binding_eV": {"HSE06": -0.07}}], "between_neutral_defects_in_HSE06": {"binding_eV": {"HSE06": -0.07}, "with_their_carriers_in_the_crystal": ["N_P–Zn_In(-1)", "Zn_In(-1)"]}, "further_apart_in_r2SCAN": {"charge": -1, "about": "Some pairings beyond nearest neighbours, on the nearest pair's kinds of site, each relaxed once at its spin, with no search. A negative energy means that it's bound more strongly.", "pairings": [{"sites_apart_Å": 4.9, "energy_above_the_nearest_pair_eV": {"r2SCAN": -0.11}}]}}, "stable_charges_in_HSE06": [-1], "charge_transition_levels": [], "levels_at_or_just_beyond_an_edge_in_HSE06": [{"transition": "(0/-1)", "above_valence_band_eV": {"HSE06": -0.08, "r2SCAN": -0.38, "r2SCAN_in_the_large_cell": -0.41}, "below_conduction_band_in_HSE06_eV": 1.43}], "parts_alone": {"N_P": {"stable_charges_in_HSE06": [0], "charge_transition_levels": []}, "Zn_In": {"stable_charges_in_HSE06": [-1], "charge_transition_levels": []}}, "states": [{"method": "HSE06, with r²SCAN's change to the finer mesh in its energy", "charge": 1, "stable_for_fermi_levels_eV": null, "net_spin_μB": 0, "structure": "One P lies between the sites, with 1 N at 1.80 Å and 3 In at 2.44 to 2.61 Å. One N lies between the sites, with 1 P at 1.80 Å and 3 In at 2.29 to 2.41 Å. One Zn lies 0.59 Å from a 4-fold site of In, with 3 P at 2.34 Å. A 4-fold site of P is empty, 3.02 Å from the P, 1.29 Å from the N and 3.15 Å from the Zn. A 4-fold site of P is empty, 1.32 Å from the P, 3.05 Å from the N and 6.98 Å from the Zn. The two empty sites are 4.18 Å apart.", "energy_eV": {"HSE06": 2658.481}, "of_which_Kumagai_Oba_correction_eV": 0.029}, {"method": "HSE06, with r²SCAN's change to the finer mesh in its energy", "charge": 0, "stable_for_fermi_levels_eV": null, "net_spin_μB": 1, "structure": "One Zn lies 0.57 Å from a 4-fold site of In, with 3 P at 2.35 Å. One N lies 0.59 Å from a 4-fold site of P, with 3 In at 2.22 Å. Those two atoms are 3.72 Å apart. Its largest moments, in μB, are 0.91 on N.", "energy_eV": {"HSE06": 2658.119}, "of_which_Kumagai_Oba_correction_eV": 0}, {"method": "HSE06, with r²SCAN's change to the finer mesh in its energy", "charge": -1, "stable_for_fermi_levels_eV": [0.0, 1.35], "net_spin_μB": 0, "structure": "One Zn lies 0.39 Å from a 4-fold site of In, with 1 N at 2.13 Å and 3 P at 2.49 Å. One N lies on a 4-fold site of P, with 1 Zn at 2.13 Å and 3 In at 2.21 to 2.22 Å. Those two atoms are 2.13 Å apart.", "energy_eV": {"HSE06": 2658.037}, "of_which_Kumagai_Oba_correction_eV": 0.138, "nearest_atoms": ["Zn 0.62 0.61 -0.62", "N -0.62 -0.61 0.62", "In -1.90 0.66 1.90", "In -1.90 -1.89 -0.66", "In 0.66 -1.90 1.90", "P -0.56 2.17 -2.17", "P 2.17 -0.56 -2.17", "P 2.17 2.17 0.56"]}], "search": {"charges_tried": [-3, -2, -1, 0, 1], "r2SCAN_relaxations_in_the_small_cell": 235, "r2SCAN_relaxations_in_the_main_cell": 18, "HSE06_relaxations": 8}, "host_crystal": {"lattice": "relaxed in r²SCAN", "primitive_cell_Å": ["2.9536 -2.9536 0.0000", "-2.9536 0.0000 -2.9536", "2.9536 2.9536 0.0000"], "atoms_Å": ["In 0.0000 0.0000 0.0000", "P 1.4768 -1.4768 -1.4768"], "static_permittivity_in_r2SCAN_xx_yy_zz": [12.7, 12.7, 12.7], "supercells": {"small": {"atoms": 64, "nearest_image_Å": 11.8}, "main": {"atoms": 216, "nearest_image_Å": 17.7, "matrix": [[-3, -6, -3], [-3, 0, 3], [-3, 0, -3]], "k_point": [0.23, -0.23, -0.25]}, "large": {"atoms": 512, "nearest_image_Å": 23.6}}}, "run_times": ["search of many r²SCAN relaxations, four at a time, in the small cell, 8 runs (64 atoms): 928 to 1,930 s each on 16 vCPUs (AMD EPYC).", "r²SCAN relaxation, in the main cell, 20 runs: 4 to 21 s each on one H100.", "HSE06 band edges, in the primitive cell (2 atoms): 10 s on 32 vCPUs (AMD EPYC).", "r²SCAN band edges, in the primitive cell, 2 runs (2 atoms): 5 to 24 s each on 32 vCPUs (AMD EPYC).", "HSE06 relaxation, in the main cell, 9 runs: 12 to 46 s each on one H100.", "r²SCAN single point, in the main cell on 2×2×2 k-points, 12 runs: 8 to 15 s each on one H100.", "r²SCAN single point, in the main cell, 5 runs: 4 to 7 s each on one H100.", "r²SCAN relaxation, in the large cell, 3 runs: 12 to 38 s each on one H100."]}